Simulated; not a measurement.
{"formula": "CsLiBr2", "space_group": "P4/nmm", "property": "lattice thermal conductivity", "of": {"temperature_K": 600}, "method": {"name": "the phonons' Boltzmann equation with three-phonon, four-phonon and isotope scattering, and wave-like tunnelling between branches, on forces from r²SCAN+rVV10", "program": "The DFT code, phono3py 4.13 and FourPhonon 1.3, with our own scripts for the force constants", "known_error": "In our tests near 300 K, some in PBEsol, crystals that were too anharmonic for this method or had imaginary modes came out at 0.3 to 4 times the measured value."}, "notes": ["The crystal is taken as perfectly ordered, and any mixing of its elements on one kind of site, as in a solid solution, would usually lower the conductivity, and greatly if their masses differ widely.", "An element's sites are numbered in the order in which the structure lists them.", "Wavevectors q are in the reciprocal axes of the conventional cell.", "The remaining notes are on the crystal's structure and ground state.", "The gap of a halide in r²SCAN+rVV10 is typically 25 to 35% too narrow, by our tests."], "caution": "Some of these results are doubtful; see the notes after them.", "values": {"conductivity_W_per_m_K": null}, "structure": {"origin_choice": 2, "cell": {"a": 5.135, "c": 9.798}, "sites": [["Cs", "2c", 0.25, 0.25, 0.2982], ["Li", "2c", 0.25, 0.25, 0.9157], ["Br", "2a", 0.75, 0.25, 0], ["Br", "2c", 0.25, 0.25, 0.6627]], "relaxed_in": "r²SCAN+rVV10", "starting_structure": "a calculated one from the Materials Project"}, "ground_state": {"method": "r²SCAN+rVV10", "program": "dft", "energy_above_hull_meV_per_atom": 1, "magnetic_order": "none"}, "notes_on_the_results": {"notes": ["The conductivity isn't settled, since in displacements as large as thermal motion's at 600 K the cubic forces are 39.5% of the harmonic ones, and we trust force constants of the lattice at rest only up to 30%. The fitted force constants give no imaginary phonon.", "Its phonons' widths are on average 28.0% of their frequencies, counting none as over 100%, where we trust this perturbation theory only up to 8%. Without four-phonon scattering, whose calculated rates are unsure once they are so high, the mean width would be 15.0%. The solution itself came to 0.49 W/(m K), as a mean over directions. That and the figures below may be far off, and count as no values. In our tests, crystals that were too anharmonic mostly came out at 0.4 to 0.9 times their measured conductivities, but CuI at 4 times. The force constants were fitted to the forces in 90 randomly displaced supercells, with Born charges found by perturbation theory with r²SCAN.", "By direction, the solution came to 0.57 W/(m K) in the plane of a and b, and 0.34 along c.", "The heat capacity is 1.27 MJ/(m³ K). In displacements as large as classical thermal motion's, the cubic forces are 39% of the harmonic ones. The strongest bonds set that figure, which says little of a loosely held atom. Over all the modes, most of which carry little heat, the phonons' widths are on average 28.0% of their frequencies, and would be 15.0% without four-phonon scattering. Four-phonon collisions make 34% of the scattering of those that carry the heat.", "Half of the heat is carried by phonons below 35 cm⁻¹, and nine tenths below 94, in a spectrum that reaches 378 and whose widest gap runs from 136 to 194. Half is carried by free paths of over 2.4 nm, in modes that hold 3.6% of the heat capacity. Half is carried by phonons that are faster than 1.7 km/s, and half by those that live longer than 1.5 ps. These medians follow whichever modes still carry the heat, so more scattering can raise them.", "By frequency, in steps of 20 cm⁻¹ from zero, the shares of the heat are 28, 31, 20, 7, 5 and 5%, with 4% above 120. By branch, counted from the lowest at each wavevector, the first 6 carry 24, 22, 15, 7, 6 and 2%, and the other 18 together 24%.", "These are the 8 modes with the largest shares of the heat on this mesh of 1,183 wavevectors, each with its number of equivalent wavevectors, its frequency, speed and lifetime, and their joint share: branch 3 at q = (1/13, 0, 1/7), ×8, 17 cm⁻¹, 2.4 km/s, 7.7 ps, 2.2%; branch 1 at q = (1/13, 0, 0), ×4, 5 cm⁻¹, 1.1 km/s, 48 ps, 1.8%; branch 3 at q = (1/13, 0, 0), ×4, 14 cm⁻¹, 2.6 km/s, 7.7 ps, 1.6%; branch 2 at q = (1/13, 1/13, 1/7), ×8, 16 cm⁻¹, 2.5 km/s, 5.8 ps, 1.5%; branch 2 at q = (0, 0, 1/7), ×2, 5 cm⁻¹, 0.97 km/s, 110 ps, 1.4%; branch 1 at q = (0, 0, 1/7), ×2, 5 cm⁻¹, 0.97 km/s, 110 ps, 1.4%; branch 1 at q = (1/13, 0, 1/7), ×8, 13 cm⁻¹, 2.2 km/s, 5.9 ps, 1.3%; branch 1 at q = (2/13, 1/13, 1/7), ×16, 15 cm⁻¹, 2.4 km/s, 3.0 ps, 1.3%. The modes nearest Γ also stand for the longer waves that the mesh misses, so their shares, and those of the lowest frequencies, depend on the mesh. The four-phonon rates are sampled at random, so the lifetime and share of a mode that is scattered mostly that way can be far off.", "It would be 50% higher without four-phonon scattering, the same with one isotope of each element, and 1% lower by relaxation times, which treat every collision as resisting the flow. Tunnelling between modes gives 28% of it, or 0.14 W/(m K), which is left out of the shares of the heat above. Our own correction for the longest sound waves, which phono3py's mesh samples poorly, gives 5% of the conductivity. In grains of 100 nm, whose walls scatter every phonon, it is 0.47 W/(m K), or 96% as much. That includes 0.14 W/(m K) of tunnelling, which was calculated again with the walls' scattering added to the modes' widths. Of the heat in those grains, tunnelling aside, half is carried below 36 cm⁻¹ and nine tenths below 95, and the lowest three branches carry 58%. With tunnelling, the conductivity within such a grain is 0.55 W/(m K) along a, 0.55 along b and 0.30 along c. Tunnelling isn't calculated again for the mean values without four-phonon scattering and with one isotope of each element, but is held at 0.14 W/(m K).", "By the fitted force constants, the lowest optical mode at Γ is 29 cm⁻¹, moving the atoms mostly perpendicular to c, with 64% of its kinetic energy on Cs and 35% on Br (35% on Br2); and the lowest mode of the waves that double the cell, at Z, is 13 cm⁻¹, moving the atoms mostly perpendicular to c, with 55% of its kinetic energy on Br (30% on Br1 and 26% on Br2) and 42% on Cs. Under 40 cm⁻¹ the fit can be off by tens of cm⁻¹, and can hide a weak instability. A mode can be low because its atoms are heavy, so these shares needn't show which atom is held most loosely.", "At 600 K its phonons are strongly damped. Heat then also shifts their frequencies, which is left out, and can change the value by a third or more.", "A separate calculation of its harmonic spectrum, by frozen waves, found no imaginary mode at its own wavevectors."]}, "run_times": {"this_property": ["Drawing of randomly displaced supercells: 1 s on 4 vCPUs (AMD EPYC).", "r²SCAN+rVV10 single point, 28 runs: from 10 s (24 atoms, 2×2×2 k-mesh) to 18 s (40 atoms, 3 k-points) on 4 vCPUs, summing to 6.4 min.", "r²SCAN+rVV10 single point, 66 runs: from 5 s (40 atoms, 4 k-points) to 11 s (40 atoms, 2×2×2 k-mesh) on 16 vCPUs (AMD EPYC), summing to 9.0 min.", "r²SCAN DFPT permittivity and Born charges with their ground state (8 atoms, 75 k-points, further k-points of its own for the field's response): 12 s on 16 vCPUs (AMD EPYC).", "phono3py and FourPhonon, phonon Boltzmann transport with three-phonon scattering and randomly sampled four-phonon processes, after a fit of force constants to given forces (8 atoms, 1,183 three-phonon q-points): 4.3 min on 16 vCPUs (AMD EPYC).", "Together these used 4.0 vCPU-hours."]}}